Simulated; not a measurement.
{"material": "amorphous Al₄₁Si₃₂Ba₂₇ oxynitride with 19% N", "family": "silicate glasses and oxynitrides", "design": {"base": "Al", "second": "Ba", "second_percent": 27, "third": "Si", "third_percent": 32, "fourth": null, "fourth_percent": 0, "nitrogen": 19}, "nominal_atomic_percent": {"Al": 17.14, "Ba": 11.28, "N": 11.06, "O": 47.15, "Si": 13.37}, "method": "One cell of this glass, which learned potentials quenched from the melt and DFT then relaxed. One cell's values scatter about the glass's. Springs kept the hot anions from pairing. So fast a quench leaves more disorder than a real glass has, and the composition may really crystallise or unmix. VASP then calculated the cells in r²SCAN+rVV10 at one k-point, without spin. A learned potential proposes how the ions follow a strain or a field, and directions in which it slides are pinned. That can leave one cell's modulus a fifth too high. The moduli are Voigt's averages, an upper bound. Neighbours are counted within 1.32 times the cation's usual distance to its three nearest anions, and their means are over the cations. The mean bond length averages each kind of bond's median. The formation energy is from the elements' crystals and molecules, with no correction. The electrons' responses are plain r²SCAN's. The spectrum is of independent electrons on a finer mesh, with the empty bands raised by HSE06's shift. Tauc's line is fitted where α is 30,000 to 200,000 per cm, and no gap is given where it ends well below the cells' lowest transitions. The index is at 633 nm, from ε∞ in a finite field, with that spectrum's dispersion.", "check_against_measurements": {"summary": "Against measurements on dense films and bulk glasses of oxides and oxynitrides, this method's mean error, and its root-mean-square error in a change, were: density 1% low and 5% (45 cases); Young's modulus 18% low and 21% (29 cases); index 1% high and 3% (34 cases); dielectric constant κ 3% low and 37% (76 cases); Tauc gap 13% low and 23% (31 cases, and 1 with no value). Over amorphous materials of all sorts, they were 1% high and 2% for 50 bond lengths, and 1% high and 13% for 53 coordination numbers. No formation energy or thermal conductivity was compared.", "properties": {"density": {"bar": "met", "least_change_taken_as_resolved": "12%"}, "Young's modulus": {"bar": "missed, with an error in a change of 21% (23% among films), against a bar of 11% and 64% for predicting no change", "least_change_taken_as_resolved": "26%"}, "refractive index": {"bar": "missed, with an error in a change of 4.1% among films, against a bar of 3.5% and 19% for predicting no change", "least_change_taken_as_resolved": "7%"}, "dielectric constant κ": {"bar": "missed, with an error in a change of 37% (45% among films), against a bar of 15% and 90% for predicting no change", "least_change_taken_as_resolved": "57%"}, "Tauc gap": {"bar": "missed, with an error in a change of 23%, against a bar of 9% and 39% for predicting no change", "least_change_taken_as_resolved": "26%"}, "mean bond length": {"bar": "missed, with an error in a change of 2.7% among films, against a bar of 2% and 22% for predicting no change", "least_change_taken_as_resolved": "4%"}, "mean coordination number": {"bar": "missed, with an error in a change of 13% (15% among films), against a bar of 10% and 69% for predicting no change", "least_change_taken_as_resolved": "17%"}}}, "atoms_in_the_cell": {"Al": 17, "Ba": 11, "N": 11, "O": 46, "Si": 13}, "density_g_per_cm3": 3.691, "youngs_modulus_gpa": 81.818, "mean_coordination": 4.951, "mean_bond_length_angstrom": 2.173, "formation_energy_ev_per_atom": -2.778, "static_dielectric_constant": 9.219, "refractive_index": 1.726, "tauc_gap_ev": 4.845, "bulk_modulus_gpa": 57.984, "shear_modulus_gpa": 32.343, "electronic_dielectric_constant": 2.911, "hse06_gap_between_levels_at_gamma_ev": 3.63, "failures": [], "structure_from_the_learned_potential": {"cubic_cell_side_angstrom": 11.355, "positions_angstrom": {"Al": [[3.298, 11.235, 11.265], [8.109, 10.795, 5.561], [10.521, 8.884, 1.661], [7.371, 3.545, 0.28], [7.176, 9.585, 8.177], [2.504, 8.752, 3.823], [9.657, 4.953, 3.347], [11.191, 7.239, 4.08], [4.391, 2.258, 6.322], [4.382, 9.669, 1.863], [5.578, 1.092, 0.055], [10.818, 11.191, 3.967], [4.983, 0.869, 8.485], [1.434, 10.236, 1.513], [9.736, 5.365, 11.299], [4.908, 4.046, 4.624], [7.3, 9.96, 0.201]], "Ba": [[2.076, 5.795, 6.109], [2.674, 1.53, 3.148], [7.108, 1.518, 3.531], [9.705, 0.601, 10.444], [1.508, 5.4, 1.696], [5.576, 7.158, 10.884], [8.795, 6.878, 6.634], [7.637, 8.666, 3.25], [10.53, 2.227, 6.057], [4.548, 10.017, 6.012], [3.068, 3.357, 9.771]], "N": [[5.814, 2.574, 7.633], [1.621, 0.352, 0.519], [10.164, 4.688, 1.576], [8.516, 2.098, 8.621], [4.265, 8.457, 3.476], [7.576, 9.079, 9.913], [9.081, 9.374, 0.678], [3.276, 9.41, 0.292], [8.127, 1.21, 6.041], [6.502, 11.31, 8.047], [4.276, 0.845, 10.113]], "O": [[1.497, 7.342, 3.583], [4.808, 2.146, 4.612], [1.42, 4.641, 8.294], [8.064, 5.612, 3.525], [11.118, 10.788, 5.705], [7.114, 5.126, 1.015], [6.596, 10.434, 4.701], [3.764, 0.891, 7.178], [11.32, 10.194, 2.556], [0.627, 2.235, 10.172], [7.665, 4.646, 7.962], [0.83, 8.58, 0.845], [0.371, 1.303, 3.997], [9.101, 10.829, 4.027], [10.755, 5.595, 4.545], [6.338, 4.363, 5.668], [7.132, 0.305, 0.129], [8.315, 9.462, 6.794], [5.333, 5.557, 7.741], [8.623, 4.163, 10.419], [5.796, 7.113, 5.381], [10.139, 7.616, 2.764], [1.589, 8.167, 9.75], [1.959, 9.358, 5.377], [6.045, 9.201, 1.195], [9.598, 3.137, 3.494], [2.059, 3.012, 0.957], [0.626, 9.27, 7.672], [10.136, 4.406, 8.274], [3.607, 3.785, 6.009], [4.004, 5.613, 4.146], [5.909, 3.994, 3.09], [2.636, 10.205, 2.794], [9.004, 6.865, 10.828], [3.701, 7.512, 6.925], [8.433, 2.524, 1.227], [2.907, 6.741, 0.135], [4.547, 0.179, 1.345], [5.866, 2.818, 11.328], [10.961, 8.14, 5.553], [10.331, 8.844, 9.632], [6.139, 8.109, 7.775], [10.933, 1.968, 1.248], [5.911, 6.628, 2.696], [11.306, 5.364, 10.486], [11.212, 6.779, 8.24]], "Si": [[9.017, 8.459, 10.571], [9.854, 3.019, 1.862], [6.226, 4.219, 7.255], [0.27, 8.259, 8.854], [0.491, 9.429, 6.071], [5.205, 7.043, 6.972], [0.086, 5.229, 8.89], [8.729, 3.709, 8.815], [0.996, 1.925, 0.339], [7.375, 1.393, 7.525], [6.778, 5.245, 2.602], [2.218, 8.172, 11.248], [4.881, 6.973, 3.941]]}}, "structure_relaxed_by_dft": {"cubic_cell_side_angstrom": 11.32, "positions_angstrom": {"Al": [[3.276, 11.199, 11.215], [8.108, 10.76, 5.532], [10.491, 8.844, 1.663], [7.367, 3.519, 0.281], [7.158, 9.557, 8.143], [2.492, 8.737, 3.824], [9.635, 4.94, 3.364], [11.15, 7.226, 4.088], [4.359, 2.234, 6.304], [4.356, 9.64, 1.865], [5.546, 1.1, 0.062], [10.796, 11.182, 3.92], [4.962, 0.873, 8.459], [1.46, 10.167, 1.479], [9.71, 5.355, 11.286], [4.906, 4.018, 4.61], [7.266, 9.929, 0.207]], "Ba": [[2.047, 5.774, 6.065], [2.695, 1.519, 3.097], [7.088, 1.478, 3.488], [9.656, 0.599, 10.45], [1.552, 5.373, 1.723], [5.64, 7.075, 10.906], [8.756, 6.845, 6.604], [7.601, 8.614, 3.255], [10.488, 2.226, 6.035], [4.53, 9.999, 5.997], [3.041, 3.347, 9.707]], "N": [[5.786, 2.555, 7.617], [1.598, 0.342, 0.497], [10.155, 4.673, 1.597], [8.484, 2.091, 8.599], [4.247, 8.422, 3.462], [7.558, 9.061, 9.878], [9.037, 9.34, 0.695], [3.22, 9.387, 0.318], [8.095, 1.207, 6.014], [6.473, 11.274, 8.018], [4.255, 0.85, 10.082]], "O": [[1.492, 7.32, 3.597], [4.796, 2.119, 4.601], [1.413, 4.65, 8.257], [8.043, 5.609, 3.551], [11.069, 10.803, 5.677], [7.143, 5.103, 1.025], [6.583, 10.386, 4.681], [3.724, 0.883, 7.171], [11.312, 10.15, 2.541], [0.586, 2.236, 10.123], [7.609, 4.636, 7.977], [0.82, 8.495, 0.835], [0.385, 1.333, 3.957], [9.082, 10.807, 3.984], [10.727, 5.58, 4.574], [6.333, 4.34, 5.653], [7.099, 0.311, 0.147], [8.308, 9.438, 6.769], [5.291, 5.548, 7.709], [8.616, 4.144, 10.4], [5.788, 7.072, 5.344], [10.095, 7.582, 2.774], [1.609, 8.123, 9.693], [1.941, 9.367, 5.365], [6.01, 9.162, 1.196], [9.551, 3.124, 3.503], [2.07, 3.002, 0.914], [0.61, 9.299, 7.661], [10.09, 4.423, 8.232], [3.611, 3.778, 6.0], [3.984, 5.573, 4.117], [5.898, 3.965, 3.072], [2.642, 10.181, 2.791], [8.949, 6.838, 10.795], [3.676, 7.503, 6.841], [8.426, 2.495, 1.222], [2.936, 6.69, 0.118], [4.525, 0.18, 1.339], [5.84, 2.827, 11.302], [10.91, 8.144, 5.547], [10.323, 8.833, 9.643], [6.117, 8.092, 7.734], [10.911, 1.958, 1.254], [5.881, 6.592, 2.658], [11.271, 5.375, 10.453], [11.167, 6.783, 8.195]], "Si": [[8.987, 8.439, 10.549], [9.837, 3.01, 1.872], [6.186, 4.2, 7.24], [0.273, 8.254, 8.823], [0.471, 9.439, 6.055], [5.181, 7.029, 6.932], [0.076, 5.239, 8.855], [8.702, 3.702, 8.794], [0.99, 1.913, 0.321], [7.347, 1.389, 7.499], [6.776, 5.221, 2.606], [2.218, 8.115, 11.2], [4.858, 6.939, 3.917]]}}, "run_times": ["melt and quench on the learned potential PET-MAD-S 1.6 (with VASP's single points, to correct its pressure), 6 runs (98 to 101 atoms): 6,300 to 8,444 s each on 4 vCPUs (AMD EPYC).", "r²SCAN+rVV10 relaxation in VASP, 6 runs (98 to 101 atoms): 284 to 721 s each on 16 vCPUs (AMD EPYC).", "r²SCAN response to a field in VASP, 4 runs (98 to 101 atoms): 790 to 1,845 s each on 16 vCPUs (AMD EPYC, Intel Xeon).", "r²SCAN+rVV10 force constants in VASP, 4 runs (98 to 101 atoms): 388 to 738 s each on 16 vCPUs (AMD EPYC, Intel Xeon).", "r²SCAN+rVV10 elastic constants in VASP, 6 runs (98 to 101 atoms): 591 to 1,040 s each on 16 vCPUs (AMD EPYC).", "HSE06 levels in VASP, 4 runs (98 to 101 atoms): 102 to 231 s each on 16 vCPUs (AMD EPYC, Intel Xeon).", "r²SCAN optical spectrum in VASP, 4 runs (98 to 101 atoms): 421 to 1,088 s each on 16 vCPUs (AMD EPYC, Intel Xeon)."]}